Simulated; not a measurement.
{"series": "Guests making the same hops into vacancies of amorphous Cu₅₀Ta₅₀, in which only the guest changes", "guest": "Cu", "host": "amorphous Cu₅₀Ta₅₀", "what": "One Cu atom on a site of Cu or Ta, hopping into a vacancy of that site's element beside it. A real glass needn't diffuse by vacancies, which can close up, above all when it's warm.", "method": "Plane-wave PAW DFT in our DFT code, in neutral cells at the host's own lattice, with a Gaussian smearing of 0.1 eV and no vibrational terms. r²SCAN relaxed the atoms to about 0.025 eV/Å, and ran climbing-image elastic bands to 0.06, at the one k-point (¼, ¼, ¼) and without the program's default test that a top has only one unstable direction. Its energies are single points with a search for lower electronic states, on a shifted 2×2×2 mesh, with a smooth cutoff centred on 510 eV, and are extrapolated to no smearing. PBEsol and RPBE have the same structures, scaled to the host's volume in that functional, with no relaxation or search of their own, so a very low barrier can come out negative. They start from r²SCAN's state, or for a foreign guest from V to Ni afresh, with a moment on it.", "search": "The learned potential PET-MAD-S 1.6 tried 24 random vacancies, each with up to three of its nearest like atoms. 12 stayed open at both ends of a hop with a barrier, and each took its easiest such hop. r²SCAN ran 10 of them for the host's own atom, and these are among those that it confirmed. So they aren't a fair sample of all its sites, and probably favour that atom over a guest. A guest starts from that atom's band. The potential also relaxed three bowed paths for it, and r²SCAN ran the lowest that went another way, if that was about as low. Other neighbours' hops, and the vacancy's way back round the guest, weren't tried.", "definitions": "The substitution energy is that of exchanging a host atom for the guest, with both elements as reservoirs. It and the binding count from any lower state to which the host relaxed once its atom was put back (host_settled_by_eV). A vacancy's formation energy is against its own element too. The binding is positive where the guest makes the vacancy cheaper to form. The barrier is the path's top over its start. The activation over the host's own atom is the guest's barrier, less that atom's on the same hop and less the binding. An element's reference is its crystal, relaxed in each functional: face-centred cubic Cu; body-centred cubic Ta. A rate is (kT/h) exp(−barrier/kT), with that prefactor assumed, for a guest that is already at the start. It ignores the hop back, and so is no rate of diffusion. Neighbours lie within 0.45 Å of the sum of the two covalent radii. Charges and volumes are Bader's, and are null where the program warned of unstable basins at or beside the guest, and for Be, whose charges proved erratic. Moments are Hirshfeld's, and in a host that is otherwise no magnet a small one on the cell alone may be an artefact. atoms_near lists those within 3.6 Å of the guest, by their x, y and z from it in Å. band is at the one k-point, and gives each image's distance of the guest from its start in Å, and its energy in eV. Of the other bands, an unfinished one was usually stopped as too high, so its top is no saddle, and one to no well ends under 0.05 eV below its top. band's_warnings are the program's own codes. estimated_change_at_a_relaxed_volume_eV comes from the pressures and the bulk modulus, and isn't included in any value.", "lab_check": "This missed its check. In 14 cases in glasses of metals alone, changes between guests in the main method's mean activation over the host's own atom were set against those in measured activation energies of diffusion (Hahn et al., 1987; Dörner and Mehrer, 1991; Sharma et al., 1994; Faupel et al., 2003). They were off by a mean of 0.28 eV, or 99% of their measured size, and 3 of the 6 over 0.3 eV had the right sign. No barrier, binding, substitution energy or vacancy's energy was checked by itself.", "known_errors": "Sites differ, and one guest's barriers in one host scatter by a median 60% of their mean. A missed path leaves a barrier too high. Twice as many bowed paths from another seed moved 48 barriers by a mean of 0.000 eV (0.0% of their mean size). Going from the one k-point to the mesh moved 1309 barriers of voids and vacancies by a mean of 0.05 eV (5% of their mean size), and a 3×3×3 mesh then moved 16 voids' barriers by a mean of 0.02 eV (1% of their mean size). VASP's r²SCAN, on the same structures, differed from 23 barriers by a mean of 0.005 eV (0.5% of their mean size). The test of a top's order left 13 voids' barriers unchanged, 12 of them in metallic glasses. Three more, in trial cells of nitrides, gave no comparison, as the repeat found a lower start. No larger cell was tried.", "the_host": {"cells": "3 periodic cells with no surface, chosen from four or five for a low energy and no strong Bragg peak, though so small a cell can be partly ordered or demixed. Learned potentials quenched them from the melt (NEP89, under 1 GPa, at about 2 K/ps; PET-MAD-S 1.6 at about 50 K/ps). The learned PET-MAD-S 1.6 annealed each briefly and kept whichever of 550 or more local disturbances, swaps of unlike atoms among them, lowered it, and r²SCAN relaxed it to about zero stress. Such a glass can still settle further, and a deposited film can be more porous, less pure or crystalline.", "atoms_in_a_cell": {"Cu": 50, "Ta": 50}, "in_r²SCAN_without_spin": {"density_g_cm3": 13.54, "one_cell's_rough_bulk_modulus_GPa": 190, "states_at_the_Fermi_level_per_eV_and_atom": 0.66}}, "over_the_hops": {"on_Cu_sites": {"barrier_eV": {"count": 2, "mean": {"r²SCAN": 0.77, "PBEsol": 0.73, "RPBE": 0.59}, "r²SCAN's_range": [0.41, 1.14], "r²SCAN's_standard_error": 0.36, "methods'_agreement_beyond_0.05_eV": {"on_each_member's_sign": {"agree": 2, "disagree": 0}, "on_each_pair's_order": {"agree": 1, "disagree": 0}}}}, "on_Ta_sites": {"substitution_energy_eV": {"count": 2, "mean": {"r²SCAN": 0.53, "PBEsol": 0.47, "RPBE": 0.44}, "r²SCAN's_range": [0.14, 0.92], "r²SCAN's_standard_error": 0.39, "methods'_agreement_beyond_0.05_eV": {"on_each_member's_sign": {"agree": 2, "disagree": 0}, "on_each_pair's_order": {"agree": 1, "disagree": 0}}}, "binding_to_the_vacancy_eV": {"count": 2, "mean": {"r²SCAN": -0.25, "PBEsol": -0.27, "RPBE": -0.15}, "r²SCAN's_range": [-0.35, -0.15], "r²SCAN's_standard_error": 0.1, "methods'_agreement_beyond_0.05_eV": {"on_each_member's_sign": {"agree": 2, "disagree": 0}, "on_each_pair's_order": {"agree": 1, "disagree": 0}}}, "barrier_eV": {"count": 2, "mean": {"r²SCAN": 0.42, "PBEsol": 0.39, "RPBE": 0.37}, "r²SCAN's_range": [0.29, 0.55], "r²SCAN's_standard_error": 0.13, "methods'_agreement_beyond_0.05_eV": {"on_each_member's_sign": {"agree": 2, "disagree": 0}, "on_each_pair's_order": {"agree": 1, "disagree": 0}}}, "activation_over_the_host's_own_atom_eV": {"count": 2, "mean": {"r²SCAN": 0.25, "PBEsol": 0.27, "RPBE": 0.12}, "r²SCAN's_range": [0.08, 0.41], "r²SCAN's_standard_error": 0.17, "methods'_agreement_beyond_0.05_eV": {"on_each_member's_sign": {"agree": 1, "disagree": 0, "too_close_to_tell": 1}, "on_each_pair's_order": {"agree": 1, "disagree": 0}}}}}, "hops": [{"hop": 1, "cell": 1, "between_sites_of": "Cu", "barrier_eV": {"r²SCAN": 0.41, "PBEsol": 0.36, "RPBE": 0.22}, "end_over_start_eV": {"r²SCAN": -0.17, "PBEsol": -0.16, "RPBE": -0.24}, "vacancy's_formation_energy_with_no_guest_eV": {"r²SCAN": 1.81, "PBEsol": 1.83, "RPBE": 1.63}, "log10_of_the_hop's_rate_per_s": {"100 °C": {"r²SCAN": 7.4, "PBEsol": 8.0, "RPBE": 9.9, "spread": 2.5}, "400 °C": {"r²SCAN": 10.1, "PBEsol": 10.4, "RPBE": 11.5, "spread": 1.4}}, "in_r²SCAN": {"at_the_start": {"neighbours": {"Cu": {"count": 4, "shortest_Å": 2.44, "mean_Å": 2.67}, "Ta": {"count": 8, "shortest_Å": 2.64, "mean_Å": 2.86}}, "charge_e": null, "moment_μB": 0.0, "atoms_near": "Cu -1.42 0.90 -1.77; Cu -1.46 2.10 0.27; Cu 0.72 0.29 -2.49; Ta 1.40 -1.97 -1.07; Ta -0.96 0.57 2.49; Ta 2.24 0.58 1.45; Ta 0.96 2.45 -0.92; Ta -2.76 -0.32 0.63; Ta 0.82 -1.90 2.04; Ta -1.52 -1.88 -1.80; Cu 0.54 2.53 1.63; Ta 3.05 0.31 -1.08"}, "at_the_top": {"neighbours": {"Cu": {"count": 2, "shortest_Å": 2.59, "mean_Å": 2.83}, "Ta": {"count": 8, "shortest_Å": 2.61, "mean_Å": 2.88}}, "charge_e": -0.62, "volume_Å³": 15.6, "moment_μB": 0.0, "atoms_near": "Cu -1.01 1.47 -1.87; Ta 1.90 -1.07 -1.42; Ta -2.58 0.57 0.42; Ta 1.52 -1.15 1.88; Ta -0.62 1.47 2.22; Ta -1.19 -1.18 -2.17; Ta 2.51 1.37 1.03; Cu -1.09 2.87 0.00; Ta 0.28 -3.07 -0.32; Cu 1.11 1.12 -2.83; Ta -2.55 -2.29 0.00"}, "moving_most_across_the_top": "the guest", "at_the_end": {"neighbours": {"Ta": {"count": 9, "shortest_Å": 2.58, "mean_Å": 2.74}}, "charge_e": -1.02, "volume_Å³": 16.1, "moment_μB": 0.0}, "jump_Å": 2.18, "neighbours_left_behind": 7, "other_atoms_that_moved_over_1_Å": [], "band": [[0.0, 0.0], [0.1, 0.07], [0.5, 0.26], [0.9, 0.39], [1.4, 0.26], [1.9, -0.01], [2.2, -0.1]], "moved_with_spin": false, "rise_in_the_cell's_pressure_from_start_to_top_GPa": 0.17, "estimated_change_at_a_relaxed_volume_eV": {"barrier": 0.01}}}, {"hop": 2, "cell": 1, "between_sites_of": "Ta", "barrier_eV": {"r²SCAN": 0.55, "PBEsol": 0.51, "RPBE": 0.47}, "end_over_start_eV": {"r²SCAN": 0.12, "PBEsol": 0.11, "RPBE": 0.1}, "substitution_energy_eV": {"r²SCAN": 0.92, "PBEsol": 0.84, "RPBE": 0.78}, "binding_to_the_vacancy_eV": {"r²SCAN": -0.15, "PBEsol": -0.2, "RPBE": -0.11}, "activation_over_the_host's_own_atom_eV": {"r²SCAN": 0.08, "PBEsol": 0.13, "RPBE": -0.04}, "barrier_of_the_host's_own_atom_eV": {"r²SCAN": 0.62, "PBEsol": 0.58, "RPBE": 0.61}, "vacancy's_formation_energy_with_no_guest_eV": {"r²SCAN": 2.24, "PBEsol": 2.27, "RPBE": 2.0}, "log10_of_the_hop's_rate_per_s": {"100 °C": {"r²SCAN": 5.5, "PBEsol": 6.0, "RPBE": 6.6, "spread": 1.1}, "400 °C": {"r²SCAN": 9.0, "PBEsol": 9.3, "RPBE": 9.7, "spread": 0.7}}, "in_r²SCAN": {"with_no_vacancy": {"distance_from_the_site_Å": 0.4, "neighbours": {"Cu": {"count": 4, "shortest_Å": 2.5, "mean_Å": 2.7}, "Ta": {"count": 8, "shortest_Å": 2.55, "mean_Å": 2.92}}, "charge_e": -0.5, "volume_Å³": 14.4, "moment_μB": 0.0}, "at_the_start": {"neighbours": {"Cu": {"count": 4, "shortest_Å": 2.63, "mean_Å": 2.66}, "Ta": {"count": 7, "shortest_Å": 2.67, "mean_Å": 2.99}}, "charge_e": -0.26, "volume_Å³": 15.6, "moment_μB": 0.0, "atoms_near": "Cu 1.01 -2.02 1.34; Cu -0.88 -0.79 2.36; Ta 1.49 2.21 0.16; Cu 0.10 1.50 -2.21; Cu -0.02 -0.84 -2.55; Ta -2.78 0.43 0.73; Ta -2.34 0.33 -1.82; Ta -1.26 2.74 -0.17; Ta -0.61 1.91 2.31; Ta 1.97 -2.18 -1.09; Ta 1.62 0.19 2.70; Ta 2.66 0.59 -2.15; Ta 3.52 0.03 0.58"}, "at_the_top": {"neighbours": {"Cu": {"count": 3, "shortest_Å": 2.48, "mean_Å": 2.52}, "Ta": {"count": 5, "shortest_Å": 2.77, "mean_Å": 3.03}}, "charge_e": -0.12, "volume_Å³": 15.7, "moment_μB": 0.0, "atoms_near": "Cu 0.49 0.03 -2.43; Cu 1.61 -1.13 1.58; Cu -0.31 0.09 2.53; Ta -2.24 1.34 0.93; Ta -1.85 1.29 -1.65; Ta 2.52 -1.26 -0.86; Cu 0.64 2.34 -2.02; Ta 0.38 -3.19 0.12; Cu -0.49 -2.33 2.40; Ta 1.94 2.78 0.37; Cu -2.54 -0.91 2.25; Ta -3.31 -1.02 -0.73"}, "moving_most_across_the_top": "the guest", "at_the_end": {"neighbours": {"Cu": {"count": 7, "shortest_Å": 2.58, "mean_Å": 2.8}, "Ta": {"count": 6, "shortest_Å": 2.69, "mean_Å": 2.98}}, "charge_e": -0.2, "volume_Å³": 15.0, "moment_μB": 0.0}, "jump_Å": 2.22, "neighbours_left_behind": 5, "other_atoms_that_moved_over_1_Å": [], "band": [[0.0, 0.0], [0.3, 0.09], [0.7, 0.38], [1.1, 0.53], [1.6, 0.34], [1.9, 0.18], [2.2, 0.1]], "moved_with_spin": false, "rise_in_the_cell's_pressure_from_start_to_top_GPa": -0.01, "estimated_change_at_a_relaxed_volume_eV": {"barrier": 0.0}}}, {"hop": 3, "cell": 2, "between_sites_of": "Ta", "barrier_eV": {"r²SCAN": 0.29, "PBEsol": 0.27, "RPBE": 0.28}, "end_over_start_eV": {"r²SCAN": -0.04, "PBEsol": -0.03, "RPBE": -0.03}, "substitution_energy_eV": {"r²SCAN": 0.14, "PBEsol": 0.1, "RPBE": 0.11}, "binding_to_the_vacancy_eV": {"r²SCAN": -0.35, "PBEsol": -0.33, "RPBE": -0.2}, "activation_over_the_host's_own_atom_eV": {"r²SCAN": 0.41, "PBEsol": 0.42, "RPBE": 0.28}, "barrier_of_the_host's_own_atom_eV": {"r²SCAN": 0.22, "PBEsol": 0.18, "RPBE": 0.2}, "vacancy's_formation_energy_with_no_guest_eV": {"r²SCAN": 2.41, "PBEsol": 2.34, "RPBE": 2.19}, "log10_of_the_hop's_rate_per_s": {"100 °C": {"r²SCAN": 9.0, "PBEsol": 9.3, "RPBE": 9.1, "spread": 0.3}, "400 °C": {"r²SCAN": 11.0, "PBEsol": 11.2, "RPBE": 11.0, "spread": 0.2}}, "in_r²SCAN": {"with_no_vacancy": {"distance_from_the_site_Å": 0.3, "neighbours": {"Cu": {"count": 5, "shortest_Å": 2.42, "mean_Å": 2.6}, "Ta": {"count": 6, "shortest_Å": 2.65, "mean_Å": 2.79}}, "charge_e": -0.46, "volume_Å³": 13.6, "moment_μB": 0.0}, "at_the_start": {"neighbours": {"Cu": {"count": 5, "shortest_Å": 2.5, "mean_Å": 2.63}, "Ta": {"count": 5, "shortest_Å": 2.76, "mean_Å": 2.82}}, "charge_e": -0.31, "volume_Å³": 14.6, "moment_μB": 0.0, "atoms_near": "Cu 0.63 -1.42 1.96; Cu 0.66 1.01 2.26; Cu 2.18 0.71 -1.16; Cu -1.95 1.66 -0.52; Ta -2.07 -0.63 -1.71; Ta 0.61 -1.43 -2.34; Ta 0.06 1.44 -2.43; Ta 0.56 2.77 0.12; Ta -0.51 -2.82 -0.13; Cu -1.62 1.68 1.79; Cu 2.83 -0.89 0.88; Cu 2.76 1.55 1.09"}, "at_the_top": {"neighbours": {"Cu": {"count": 4, "shortest_Å": 2.45, "mean_Å": 2.52}, "Ta": {"count": 7, "shortest_Å": 2.63, "mean_Å": 3.11}}, "charge_e": -0.19, "volume_Å³": 15.1, "moment_μB": 0.0, "atoms_near": "Cu 1.55 -1.21 1.47; Cu -1.17 1.92 -1.03; Cu -0.77 2.06 1.29; Cu 1.46 1.21 1.77; Ta -1.28 -0.38 -2.27; Ta 0.33 -2.69 -0.59; Ta -2.44 -1.92 -0.20; Ta 1.36 2.92 -0.36; Ta -0.83 -2.32 2.12; Ta 1.41 -1.19 -2.74; Cu 2.96 0.87 -1.54; Ta 0.91 1.66 -2.90; Ta -3.45 0.79 -0.03"}, "moving_most_across_the_top": "the guest", "at_the_end": {"neighbours": {"Cu": {"count": 4, "shortest_Å": 2.44, "mean_Å": 2.62}, "Ta": {"count": 7, "shortest_Å": 2.68, "mean_Å": 2.96}}, "charge_e": -0.26, "volume_Å³": 14.7, "moment_μB": 0.0}, "jump_Å": 2.23, "neighbours_left_behind": 4, "other_atoms_that_moved_over_1_Å": [], "band": [[0.0, 0.0], [0.4, 0.09], [1.0, 0.25], [1.4, 0.18], [1.7, 0.05], [2.0, -0.05], [2.2, -0.09]], "moved_with_spin": false, "rise_in_the_cell's_pressure_from_start_to_top_GPa": -0.01, "estimated_change_at_a_relaxed_volume_eV": {"barrier": 0.0}}}, {"hop": 4, "cell": 3, "between_sites_of": "Cu", "barrier_eV": {"r²SCAN": 1.14, "PBEsol": 1.1, "RPBE": 0.97}, "end_over_start_eV": {"r²SCAN": 0.31, "PBEsol": 0.33, "RPBE": 0.17}, "vacancy's_formation_energy_with_no_guest_eV": {"r²SCAN": 0.45, "PBEsol": 0.48, "RPBE": 0.47}, "log10_of_the_hop's_rate_per_s": {"100 °C": {"r²SCAN": -2.5, "PBEsol": -1.9, "RPBE": -0.2, "spread": 2.3}, "400 °C": {"r²SCAN": 4.6, "PBEsol": 4.9, "RPBE": 5.9, "spread": 1.3}}, "in_r²SCAN": {"at_the_start": {"neighbours": {"Cu": {"count": 5, "shortest_Å": 2.34, "mean_Å": 2.54}, "Ta": {"count": 6, "shortest_Å": 2.57, "mean_Å": 2.73}}, "charge_e": -0.7, "volume_Å³": 13.3, "moment_μB": 0.0, "atoms_near": "Cu -0.72 0.59 -2.15; Cu 1.33 1.92 -0.79; Cu 1.25 1.44 1.67; Ta 1.61 -1.39 1.43; Ta -1.22 0.15 2.25; Ta 1.42 -0.92 -1.95; Cu -1.11 -2.15 0.99; Ta -2.59 -0.09 -0.44; Ta -1.14 2.47 -0.03; Cu -1.01 -2.16 -1.41; Ta 3.30 0.35 0.01"}, "at_the_top": {"neighbours": {"Cu": {"count": 3, "shortest_Å": 2.32, "mean_Å": 2.38}, "Ta": {"count": 6, "shortest_Å": 2.45, "mean_Å": 2.89}}, "charge_e": -0.47, "volume_Å³": 14.5, "moment_μB": 0.0, "atoms_near": "Cu -1.76 -1.01 -1.12; Cu -1.55 -1.02 1.44; Ta 1.50 0.91 -1.72; Cu -0.81 1.91 -1.37; Ta 1.39 0.02 2.08; Ta 2.83 -1.05 -0.18; Ta -1.33 1.39 2.35; Ta -2.86 1.18 -0.07; Cu -0.49 -0.23 -3.07; Ta 0.34 -3.01 1.06; Cu 1.10 3.29 -0.30; Ta 0.36 -2.88 -2.06; Ta 3.08 1.74 0.58"}, "moving_most_across_the_top": "the guest", "at_the_end": {"neighbours": {"Cu": {"count": 3, "shortest_Å": 2.42, "mean_Å": 2.61}, "Ta": {"count": 7, "shortest_Å": 2.53, "mean_Å": 2.79}}, "charge_e": -0.78, "volume_Å³": 14.9, "moment_μB": 0.0}, "jump_Å": 3.08, "neighbours_left_behind": 7, "other_atoms_that_moved_over_1_Å": [], "band": [[0.0, 0.0], [0.1, 0.12], [0.5, 0.48], [0.9, 0.93], [1.4, 1.13], [2.0, 0.96], [2.5, 0.65], [2.8, 0.45], [3.1, 0.39]], "moved_with_spin": false, "rise_in_the_cell's_pressure_from_start_to_top_GPa": 0.34, "estimated_change_at_a_relaxed_volume_eV": {"barrier": 0.02}}}], "run_times": ["r²SCAN relaxations and elastic bands in our DFT code, for a hop into a vacancy, 5 runs (99 atoms): 29 to 36 s each on one H200.", "searches for lower electronic states, and single points in r²SCAN, PBEsol and RPBE, in our DFT code, 10 runs (99 to 100 atoms): 49 to 163 s each on one H200.", "r²SCAN relaxations and elastic bands in our DFT code, for a hop into a vacancy (99 atoms): 32 s on one H100.", "a search for paths on the learned potential PET-MAD-S 1.6, 2 runs (99 atoms): 386 to 495 s each on 4 vCPUs (AMD EPYC).", "r²SCAN relaxations in our DFT code, of a guest on the host's site, 2 runs (100 atoms): 17 to 19 s each on one H200.", "r²SCAN relaxation of an element's crystal in our DFT code, 2 runs (1 atoms): 9 to 11 s each on 8 vCPUs (AMD EPYC).", "PBEsol relaxation of an element's crystal in our DFT code, 2 runs (1 atoms): 7 to 8 s each on 8 vCPUs (AMD EPYC).", "RPBE relaxation of an element's crystal in our DFT code, 2 runs (1 atoms): 8 to 9 s each on 8 vCPUs (AMD EPYC).", "searches for lower electronic states, and single points in r²SCAN, PBEsol and RPBE, in our DFT code (100 atoms): 58 s on one H100."]}